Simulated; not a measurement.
{"formula": "LaFeF6", "space_group": "Fm-3m", "property": "dielectric response", "method": {"name": "r²SCAN+U (U = 2.5 eV on Fe) finite displacements for the vibrations and the Born charges, by forces and Berry phases, and HSE06 perturbation theory for the electronic permittivity, at 0 K, in its magnetic order and averaged over that order's domains", "program": "dft", "known_error": "In our tests of this method on magnetic insulators in which HSE06 gave a value, most of them with a U, the electronic permittivity was typically 5% from the measured one (12 crystals, whose mean errors reached 10%), and the static one typically 7% (15, many measured at room temperature, whose mean errors reached 21%)."}, "notes": ["Perturbation theory here doesn't take r²SCAN with spin, so the electronic permittivity is HSE06's, on the same structure.", "The indices and the reflectance, at normal incidence, hold well below the gap and above the vibrations, and the polarisability is by Clausius and Mossotti's relation.", "Tensors have x along a and y in the plane of a and b, and a Born tensor is that of the atom at its site's listed position, with a row for each direction of the field.", "The listed frequencies are harmonic, at Γ and transverse, with each degenerate set given once, and a negative one is imaginary. Stability away from Γ wasn't calculated.", "The remaining notes are on the crystal's structure and ground state.", "In our tests on five chlorides and bromides, the gap in r²SCAN with a U was up to 1.5 eV too narrow. We have tested no fluoride, whose gap may be several eV too narrow.", "r²SCAN+U can choose the wrong magnetic order, or give one to a crystal that really has none."], "caution": "Some of these results are doubtful; see the notes after them.", "values": {"static_permittivity": 7.24, "electronic_permittivity": 2.05, "ionic_permittivity": 5.19, "refractive_index": 1.43, "principal_refractive_indices": [1.431, 1.431, 1.431], "birefringence": 0.0, "reflectance_below_the_gap": 0.031, "electronic_polarisability_Å3_per_formula_unit": 9.63, "static_permittivity_tensor": [[7.24, 0, 0], [0, 7.24, 0], [0, 0, 7.24]], "electronic_permittivity_tensor": [[2.05, 0, 0], [0, 2.05, 0], [0, 0, 2.05]], "born_charges_e": [{"site": "La", "mean": 4.11}, {"site": "Fe", "mean": 3.67}, {"site": "F", "mean": -1.3, "tensor": [[-2.63, 0, 0], [0, -0.63, 0], [0, 0, -0.63]]}], "infrared_active_frequencies_cm-1": [147, 289, 445], "permittivity_that_each_adds": [3.71, 0.01, 1.47], "other_optical_frequencies_cm-1": [-22, 126, 227, 406, 608], "highest_polar_longitudinal_frequency_cm-1": 599}, "structure": {"cell": {"a": 8.541}, "sites": [["La", "4a", 0, 0, 0], ["Fe", "4b", 0.5, 0.5, 0.5], ["F", "24e", 0.2731, 0, 0]], "relaxed_in": "r²SCAN+U (U = 2.5 eV on Fe)", "starting_structure": "a calculated one from the Alexandria database"}, "ground_state": {"method": "r²SCAN+U", "program": "dft", "energy_above_hull_meV_per_atom": 99, "magnetic_order": "antiferromagnetic"}, "notes_on_the_results": {"notes": ["Of the 5.19 that the ions add to the mean permittivity, 3.71 comes from the vibration at 147 cm⁻¹ (kinetic energy 62% F and 38% La) and 1.47 from that at 445 cm⁻¹ (77% F and 22% Fe).", "The lowest optical vibration's kinetic energy is 100% F, and the highest one's 100% F.", "The lowest frequency is too near zero to tell whether the crystal would distort, since for such a vibration a real one under 29 cm⁻¹ can't be told from an imaginary one.", "The structure's symmetry forbids piezoelectricity.", "For comparison, the crystal was relaxed again and calculated wholly in PBEsol, with a U of 3.5 eV on Fe. Its volume there is 1.1% smaller. Its gap on the k-mesh is then 3.33 eV. That gives a mean electronic permittivity of 2.31 and a static one of 8.12, with the lowest vibration at 9 cm⁻¹. That relaxation, and any run in PBEsol with phonons or Berry phases, count in this record's times, but not in its values."]}, "run_times": {"this_property": ["r²SCAN+U finite-difference Γ-point phonons with their ground state (16 atoms, 32 k-points, spin-polarised): 58 s on 16 vCPUs (Intel Xeon).", "r²SCAN+U single point with Berry-phase polarisation (16 atoms, 4×4×4 k-mesh, spin-polarised): 20 s on 4 vCPUs (Intel Xeon).", "r²SCAN+U single point with Berry-phase polarisation, 6 runs (16 atoms, 4×4×4 k-mesh, spin-polarised): 11 to 19 s each on 16 vCPUs, summing to 81 s.", "HSE06 single point (16 atoms, 16 k-points, spin-polarised): 21 s on 16 vCPUs (AMD EPYC).", "HSE06 DFPT permittivity and Born charges with their ground state (16 atoms, 16 k-points, further k-points of its own for the field's response, spin-polarised): 99 s on 32 vCPUs (Intel Xeon).", "PBEsol+U single point, 2 runs (16 atoms, spin-polarised): 11 s (32 k-points) and 18 s (108 k-points) on 4 vCPUs (Intel Xeon).", "PBEsol+U relaxation (16 atoms, 32 k-points, spin-polarised, 5 steps): 20 s on 4 vCPUs (Intel Xeon).", "PBEsol+U single point with band energies (16 atoms, 108 k-points, bands at 40 k-points, spin-polarised): 14 s on 16 vCPUs (Intel Xeon).", "PBEsol+U single point with band energies (16 atoms, 108 k-points, bands at 20 k-points, spin-polarised): 32 s on 4 vCPUs (Intel Xeon).", "PBEsol+U DFPT Γ-point phonons, permittivity and Born charges with their ground state (16 atoms, 32 k-points, further k-points of its own for the field's response, spin-polarised): 43 s on 16 vCPUs (AMD EPYC).", "Together these used 2.0 vCPU-hours."]}}